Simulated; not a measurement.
{"material": "amorphous Si₇₃Ca₁₆Al₁₁ oxide", "nominal_atomic_percent": {"Al": 3.95, "Ca": 5.75, "O": 64.09, "Si": 26.21}, "how_its_cells_were_made": "The learned potential PET-MAD-S 1.6 cooled 6 melts of about 101 atoms (starting temperature 3900 to 4400 K) at 85 to 97 K/ps, with its pressure corrected to DFT's, to 45% of their starting temperature, and then to 300 K in a few ps. VASP, in r²SCAN+rVV10 without spin, then relaxed each glass's atoms and volume at 0 K. Springs kept the hot anions from pairing. So fast a quench leaves more disorder than a real glass has, and the composition may really crystallise or unmix.", "cell": "Number 2 of 6. One cell's values scatter about the glass's.", "atoms_in_the_cell": {"Al": 4, "Ca": 6, "O": 64, "Si": 26}, "structure": {"method": "A learned potential's quench, last relaxed in r²SCAN+rVV10 by our DFT code.", "cubic_cell_side_angstrom": 11.475, "positions_angstrom": {"Al": [[1.93, 3.21, 5.46], [10.79, 10.79, 5.42], [7.55, 1.67, 8.31], [1.71, 9.42, 6.79]], "Ca": [[3.18, 0.83, 9.83], [8.51, 0.34, 3.38], [10.32, 2.65, 5.88], [5.35, 4.56, 6.83], [3.05, 4.81, 10.51], [6.36, 0.54, 0.61]], "O": [[6.21, 7.84, 2.14], [7.19, 4.42, 5.72], [1.41, 1.66, 8.44], [5.56, 6.33, 11.18], [6.08, 7.76, 9.08], [1.42, 4.24, 9.32], [3.45, 2.52, 5.96], [1.38, 10.61, 8.0], [8.38, 2.4, 6.97], [8.76, 8.63, 1.91], [4.83, 9.02, 4.69], [5.1, 9.71, 7.74], [1.71, 6.85, 3.15], [7.53, 8.59, 4.24], [10.62, 2.02, 11.25], [3.48, 7.08, 9.78], [0.86, 2.26, 4.46], [2.38, 9.37, 10.16], [5.27, 6.41, 4.16], [10.8, 0.32, 9.24], [6.27, 5.21, 1.91], [4.72, 8.84, 11.2], [6.33, 3.83, 11.04], [4.4, 0.71, 7.59], [5.99, 2.17, 5.89], [4.55, 1.17, 1.78], [10.69, 5.55, 11.29], [11.13, 0.55, 6.62], [9.71, 6.17, 2.18], [5.29, 7.25, 6.64], [10.87, 2.0, 2.32], [6.95, 10.45, 2.35], [0.15, 9.23, 5.81], [0.81, 7.28, 9.99], [6.99, 0.08, 7.89], [0.46, 6.63, 5.37], [0.79, 3.55, 6.77], [8.51, 1.62, 9.74], [9.51, 7.71, 5.78], [8.51, 1.23, 1.33], [10.65, 2.86, 8.69], [2.55, 8.49, 1.21], [2.61, 10.11, 5.52], [11.15, 7.89, 0.9], [7.43, 8.73, 6.91], [3.05, 7.17, 5.35], [8.42, 2.24, 4.49], [4.81, 4.81, 9.0], [1.83, 0.91, 2.37], [9.1, 10.3, 5.37], [3.97, 6.37, 1.9], [3.08, 10.97, 0.5], [2.06, 8.06, 7.77], [3.47, 10.48, 3.02], [8.1, 5.76, 0.09], [1.67, 6.11, 0.64], [2.28, 4.74, 4.72], [6.19, 2.7, 8.62], [5.23, 11.37, 9.92], [4.07, 2.75, 10.37], [9.3, 3.75, 1.25], [10.77, 8.21, 3.53], [11.12, 0.02, 3.87], [4.64, 0.21, 5.01]], "Si": [[6.6, 5.23, 0.3], [2.5, 6.99, 1.77], [0.75, 3.22, 8.37], [2.14, 7.97, 9.35], [6.01, 8.39, 7.59], [5.01, 7.52, 10.27], [10.96, 7.87, 5.11], [0.3, 6.73, 11.41], [3.3, 0.26, 1.99], [10.09, 7.75, 2.14], [10.09, 1.72, 9.75], [0.5, 1.26, 3.23], [4.62, 7.5, 5.17], [7.48, 2.86, 5.65], [5.51, 11.19, 8.36], [9.45, 5.27, 0.84], [0.42, 0.39, 8.06], [8.35, 8.86, 5.59], [1.89, 6.27, 4.66], [5.47, 6.47, 2.54], [3.86, 10.34, 4.58], [9.76, 2.2, 1.15], [7.31, 8.94, 2.64], [5.36, 3.48, 9.73], [3.23, 9.42, 0.07], [4.59, 1.39, 6.1]]}}, "density": {"method": "The volume that VASP's r²SCAN+rVV10 gave after the learned potential's quench.", "known_error": "It was 4% from the measured density (root mean square) in 45 oxide glasses and dense films.", "g_per_cm3": 2.31}, "thermal_conductivity": {"method": "Calculated by the harmonic theory of Allen and Feldman, in r²SCAN+rVV10 without spin, by our plane-wave PAW DFT code. That relaxed the cell's atoms again at its volume, to 0.003 eV/Å, and found its force constants by perturbation theory, at 500 eV and Γ. They were interpolated to 4×4×4 wavevectors, with the long-ranged forces of the Born charges. A mode's diffusivity sums its couplings to the others by the heat flux, and we gave that sum's delta function a Gaussian's standard deviation of 1.4 meV, which is four spacings of the lower half of the modes. The modes have Bose–Einstein statistics, and the structure is frozen at every temperature. Anharmonicity, the long free paths of sound waves, any electrons' heat and a film's interfaces are left out.", "known_error": "It usually reads low, and it failed its check on films. For about 55 bulk oxide glasses at room temperature, it gave a median 0.8 of the measured value, and 0.65 to 1.1 for eight in ten. About a quarter of those were measured as diffusivities, which we multiplied by our own heat capacities. For 19 oxide and nitride films the median was 0.8 too, but that range was 0.5 to 1.6, and it predicted the changes between one laboratory's films no better than assuming none. In–Zn and In–Ga–Zn oxides read 0.45 to 0.75, and no oxide of Hf or Zr could be checked. Other temperatures are nearly unchecked, and the cold values can be much lower still, as Si₃N₄'s was at 100 K.", "at_300_k_w_per_m_k": 0.788, "along_x_y_and_z_at_300_k_w_per_m_k": [0.939, 0.627, 0.8], "by_temperature_w_per_m_k": {"100 K": 0.413, "150 K": 0.559, "200 K": 0.66, "250 K": 0.733, "300 K": 0.788, "400 K": 0.865, "500 K": 0.913, "600 K": 0.944}}, "dielectric_response": {"method": "Perturbation theory in r²SCAN+rVV10 by our DFT code, on a shifted 2×2×2 mesh, with the ions' part from the harmonic modes at Γ. One soft mode can dominate that part in a cell.", "known_error": "These weren't themselves checked against measurements. In 356 oxide cells both constants were a median 2% above those of a method in VASP, whose static constant erred by about 25% against measured oxides. That one was 1.6 to 1.8 times too high for five of nine films with much La or Zr, and only 0.4 to 0.6 of the four highest measured constants, those of Nb₂O₅, SrTa₂O₆, LaLuO₃ and a bismuth borate.", "electronic_dielectric_constant": 2.24, "static_dielectric_constant": 5.35, "mean_born_charges_e": {"Al": 2.63, "Ca": 2.29, "O": -1.64, "Si": 3.11}}, "run_times": ["r²SCAN+rVV10 relaxation, perturbation theory with a field and Allen–Feldman sums in our DFT code (100 atoms): 490 s on 16 vCPUs (AMD EPYC)."]}